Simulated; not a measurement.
{"series": "Guests in place of W at 1.2 and 5.1 Å in tetragonal WSi₂(112)", "what_changes": "the guest", "about": "These values are gathered from the members' own records, and the series may have further members that aren't given here. A pair of members is compared in the methods that have both. The methods disagree on it if two put it in opposite orders, each by more than any stated margin, and it's otherwise too close to tell if one is within that margin. Signs are counted likewise. A percentage is null where the mean size is within the margin. Agreement between methods doesn't show that they're right.", "quantities": [{"quantity": "the formation energy at the inner site, in eV", "methods_and_checks": ["Plane-wave PAW DFT in VASP 6.6.1, with its usual datasets at 450 eV. rev-vdW-DF2 made the structures, from the proposals of the learned potential PET-MAD. RPBE, BEEF-vdW and r²SCAN+rVV10 are single points on those, with all lengths scaled to each one's own lattice. The face is an ideal one, in a small cell with no other defect, and energies are electronic unless they say otherwise. The outer site is that element's outermost, and the inner one the deepest that was calculated on the same sublattice, each with its depth under the face's outermost atoms. B, C, N, O, P, S, the halogens, Ga, As, In and Sb are counted from their hydrides less H2, H from H2, Mn from its free atom, and the rest from their solids. Our check against measurements, mostly quoted ones, had only lone atoms in pure metals, with no halogen and only two on a lattice site. It added the interstitials' zero-point energies. For the deepest H's energy against the enthalpy of solution in the bulk, in 14 cases (H), rev-vdW-DF2 was off by a mean 0.11 eV (24% of their mean size), and by 21% in the changes between them, which met our mark. The first figure is 42% in RPBE, 52% in BEEF-vdW and 23% in r²SCAN+rVV10. For the face's state against the deepest, beside the enthalpy of segregation, in 15 cases (C, S, Si and H), rev-vdW-DF2 was off by a mean 0.29 eV (23% of their mean size), and by 56% in the changes between them, which missed our mark. The first figure is 25% in RPBE, 25% in BEEF-vdW and 30% in r²SCAN+rVV10. Those on a lattice site were off by 0.70 eV (50%) and 0.75 eV (79%), against measurements that we had marked beforehand as weak."], "members": [{"member": "H", "note": "At 1.2 Å the guest lies 1.8 Å off the site, at the side of the vacancy, whose own cost these energies include. At 5.1 Å the guest lies 1.2 Å off the site, at the side of the vacancy, whose own cost these energies include. The state at 1.2 Å isn't the lowest that was found. A structure with the guest over 2.4 Å from the site lies 0.44 eV lower, in rev-vdW-DF2 on the structures' mesh, and such structures weren't sought for themselves.", "rev-vdW-DF2": 3.28, "RPBE": 3.37, "BEEF-vdW": 3.63, "r²SCAN+rVV10": 3.59}, {"member": "B", "note": "At 1.2 Å the guest lies 1.2 Å off the site, beside or over the vacancy, rather than in it. At 5.1 Å the guest lies 1.3 Å off the site, beside or over the vacancy, rather than in it. The state at 1.2 Å isn't the lowest that was found. A structure with one of the film's atoms moved by over 1.5 Å lies 0.57 eV lower, in rev-vdW-DF2 on the structures' mesh, and such structures weren't sought for themselves. The state at 3.1 Å has one of the film's atoms 1.4 Å off its site, so its energy includes that rearrangement. The state at 3.1 Å isn't the lowest that was found. A structure with the guest over 2.4 Å from the site lies 0.05 eV lower, in rev-vdW-DF2 on the structures' mesh, and such structures weren't sought for themselves.", "rev-vdW-DF2": 3.34, "RPBE": 3.59, "BEEF-vdW": 3.71, "r²SCAN+rVV10": 3.9}, {"member": "C", "note": "At 1.2 Å the guest lies 1.3 Å off the site, beside or over the vacancy, rather than in it. At 5.1 Å the guest lies 1.2 Å off the site, beside or over the vacancy, rather than in it. The state at 1.2 Å has one of the film's atoms 1.5 Å off its site, so its energy includes that rearrangement. The state at 1.2 Å isn't the lowest that was found. A structure with one of the film's atoms moved by over 1.5 Å lies 0.58 eV lower, in rev-vdW-DF2 on the structures' mesh, and such structures weren't sought for themselves. The state at 3.1 Å has one of the film's atoms 1.2 Å off its site, so its energy includes that rearrangement. The state at 3.1 Å isn't the lowest that was found. A structure with one of the film's atoms moved by over 1.5 Å lies 0.55 eV lower, in rev-vdW-DF2 on the structures' mesh, and such structures weren't sought for themselves. The state at 5.1 Å isn't the lowest that was found. A structure with one of the film's atoms moved by over 1.5 Å lies 0.53 eV lower, in rev-vdW-DF2 on the structures' mesh, and such structures weren't sought for themselves.", "rev-vdW-DF2": 6.21, "RPBE": 6.61, "BEEF-vdW": 6.53, "r²SCAN+rVV10": 6.86}, {"member": "N", "note": "At 1.2 Å the guest lies 1.6 Å off the site, beside or over the vacancy, rather than in it. At 5.1 Å the guest lies 1.2 Å off the site, beside or over the vacancy, rather than in it. The state at 3.1 Å isn't the lowest that was found. A structure with one of the film's atoms moved by over 1.5 Å lies 0.05 eV lower, in rev-vdW-DF2 on the structures' mesh, and such structures weren't sought for themselves.", "rev-vdW-DF2": 4.31, "RPBE": 4.83, "BEEF-vdW": 4.73, "r²SCAN+rVV10": 4.77}, {"member": "O", "note": "At 1.2 Å the guest lies 1.7 Å off the site, beside or over the vacancy, rather than in it. At 5.1 Å the guest lies 1.2 Å off the site, beside or over the vacancy, rather than in it. The state at 1.2 Å isn't the lowest that was found. A structure with the guest over 2.4 Å from the site lies 0.57 eV lower, in rev-vdW-DF2 on the structures' mesh, and such structures weren't sought for themselves.", "rev-vdW-DF2": 3.07, "RPBE": 3.61, "BEEF-vdW": 3.5, "r²SCAN+rVV10": 3.39}, {"member": "F", "note": "At 5.1 Å the guest lies 1.1 Å off the site, beside or over the vacancy, rather than in it.", "rev-vdW-DF2": 3.56, "RPBE": 4.03, "BEEF-vdW": 3.98, "r²SCAN+rVV10": 3.86}, {"member": "Mg", "note": "At 1.2 Å the guest lies 1.1 Å off the site, beside or over the vacancy, rather than in it.", "rev-vdW-DF2": 2.17, "RPBE": 2.25, "BEEF-vdW": 2.34, "r²SCAN+rVV10": 2.5}, {"member": "Al", "rev-vdW-DF2": 2.2, "RPBE": 2.17, "BEEF-vdW": 2.25, "r²SCAN+rVV10": 2.46}, {"member": "Si", "note": "At 1.2 Å the guest lies 1.3 Å off the site, beside or over the vacancy, rather than in it. The state at 3.1 Å has one of the film's atoms 1.4 Å off its site, so its energy includes that rearrangement.", "rev-vdW-DF2": 3.5, "RPBE": 3.48, "BEEF-vdW": 3.62, "r²SCAN+rVV10": 4.02}, {"member": "P", "note": "At 1.2 Å the guest lies 2.3 Å off the site, beside or over the vacancy, rather than in it. The state at 3.1 Å isn't the lowest that was found. A structure with one of the film's atoms moved by over 1.5 Å lies 0.76 eV lower, in rev-vdW-DF2 on the structures' mesh, and such structures weren't sought for themselves.", "rev-vdW-DF2": 3.54, "RPBE": 4.05, "BEEF-vdW": 3.88, "r²SCAN+rVV10": 4.41}, {"member": "S", "note": "At 1.2 Å the guest lies 1.2 Å off the site, beside or over the vacancy, rather than in it. At 5.1 Å the guest lies 0.9 Å off the site, beside or over the vacancy, rather than in it. The state at 1.2 Å isn't the lowest that was found. A structure with the guest over 2.4 Å from the site lies 1.02 eV lower, in rev-vdW-DF2 on the structures' mesh, and such structures weren't sought for themselves.", "rev-vdW-DF2": 3.94, "RPBE": 4.61, "BEEF-vdW": 4.43, "r²SCAN+rVV10": 4.74}, {"member": "Cl", "note": "At 5.1 Å the guest lies 0.8 Å off the site, beside or over the vacancy, rather than in it.", "rev-vdW-DF2": 5.82, "RPBE": 6.59, "BEEF-vdW": 6.46, "r²SCAN+rVV10": 6.6}, {"member": "Ti"}, {"member": "Ni", "rev-vdW-DF2": 1.33, "RPBE": 1.29, "BEEF-vdW": 1.36, "r²SCAN+rVV10": 1.58}, {"member": "Cu", "rev-vdW-DF2": 2.33, "RPBE": 2.3, "BEEF-vdW": 2.43, "r²SCAN+rVV10": 2.62}, {"member": "Ga", "note": "At 1.2 Å the guest lies 2.0 Å off the site, beside or over the vacancy, rather than in it.", "rev-vdW-DF2": 1.66, "RPBE": 1.98, "BEEF-vdW": 1.93, "r²SCAN+rVV10": 1.96}, {"member": "Ge", "note": "At 1.2 Å the guest lies 1.4 Å off the site, beside or over the vacancy, rather than in it. The state at 1.2 Å has one of the film's atoms 1.4 Å off its site, so its energy includes that rearrangement. The state at 1.2 Å isn't the lowest that was found. A structure with the guest over 2.4 Å from the site lies 0.73 eV lower, in rev-vdW-DF2 on the structures' mesh, and such structures weren't sought for themselves. The state at 3.1 Å isn't the lowest that was found. A structure with one of the film's atoms moved by over 1.5 Å lies 0.13 eV lower, in rev-vdW-DF2 on the structures' mesh, and such structures weren't sought for themselves.", "rev-vdW-DF2": 3.91, "RPBE": 3.94, "BEEF-vdW": 4.11, "r²SCAN+rVV10": 4.51}, {"member": "As", "note": "The state at 3.1 Å isn't the lowest that was found. A structure with one of the film's atoms moved by over 1.5 Å lies 0.58 eV lower, in rev-vdW-DF2 on the structures' mesh, and such structures weren't sought for themselves.", "rev-vdW-DF2": 3.35, "RPBE": 3.89, "BEEF-vdW": 3.7, "r²SCAN+rVV10": 4.33}, {"member": "Br", "note": "The state at 3.1 Å isn't the lowest that was found. A structure with one of the film's atoms moved by over 1.5 Å lies 2.33 eV lower, in rev-vdW-DF2 on the structures' mesh, and such structures weren't sought for themselves. The state at 5.1 Å isn't the lowest that was found. A structure with one of the film's atoms moved by over 1.5 Å lies 0.59 eV lower, in rev-vdW-DF2 on the structures' mesh, and such structures weren't sought for themselves.", "rev-vdW-DF2": 6.57, "RPBE": 7.34, "BEEF-vdW": 7.24, "r²SCAN+rVV10": 7.6}, {"member": "Zr"}, {"member": "Nb", "BEEF-vdW": -0.3, "r²SCAN+rVV10": -0.3}, {"member": "Mo"}, {"member": "Ru", "r²SCAN+rVV10": -0.4}, {"member": "Rh", "rev-vdW-DF2": 0.06, "RPBE": 0.04, "BEEF-vdW": 0.09}, {"member": "Pd", "rev-vdW-DF2": 1.19, "RPBE": 1.23, "BEEF-vdW": 1.37, "r²SCAN+rVV10": 1.47}, {"member": "Ag", "note": "At 1.2 Å the guest lies 1.7 Å off the site, beside or over the vacancy, rather than in it.", "rev-vdW-DF2": 3.11, "RPBE": 3.24, "BEEF-vdW": 3.43, "r²SCAN+rVV10": 3.58}, {"member": "In", "note": "The state at 3.1 Å isn't the lowest that was found. A structure with one of the film's atoms moved by over 1.5 Å lies 0.07 eV lower, in rev-vdW-DF2 on the structures' mesh, and such structures weren't sought for themselves.", "rev-vdW-DF2": 1.93, "RPBE": 2.44, "BEEF-vdW": 2.28, "r²SCAN+rVV10": 2.34}, {"member": "Sn", "note": "The state at 3.1 Å isn't the lowest that was found. A structure with one of the film's atoms moved by over 1.5 Å lies 0.06 eV lower, in rev-vdW-DF2 on the structures' mesh, and such structures weren't sought for themselves.", "rev-vdW-DF2": 4.42, "RPBE": 4.54, "BEEF-vdW": 4.66, "r²SCAN+rVV10": 4.93}, {"member": "Sb", "note": "The state at 3.1 Å isn't the lowest that was found.", "rev-vdW-DF2": 3.58, "RPBE": 4.11, "BEEF-vdW": 3.91, "r²SCAN+rVV10": 4.35}, {"member": "I", "note": "The state at 3.1 Å isn't the lowest that was found. A structure with one of the film's atoms moved by over 1.5 Å lies 3.48 eV lower, in rev-vdW-DF2 on the structures' mesh, and such structures weren't sought for themselves. The state at 5.1 Å isn't the lowest that was found. A structure with one of the film's atoms moved by over 1.5 Å lies 0.34 eV lower, in rev-vdW-DF2 on the structures' mesh, and such structures weren't sought for themselves.", "rev-vdW-DF2": 6.95, "RPBE": 7.75, "BEEF-vdW": 7.57, "r²SCAN+rVV10": 8.16}, {"member": "Hf", "RPBE": 0.4, "BEEF-vdW": 0.4, "r²SCAN+rVV10": 0.5}, {"member": "Ta", "rev-vdW-DF2": -0.08, "RPBE": -0.06, "BEEF-vdW": -0.06, "r²SCAN+rVV10": -0.04}, {"member": "Ir", "rev-vdW-DF2": 0.1, "RPBE": 0.08, "r²SCAN+rVV10": 0.1}, {"member": "Pt"}]}, {"quantity": "the energy at the outer site over that at the inner, in eV", "methods_and_checks": ["Plane-wave PAW DFT in VASP 6.6.1, with its usual datasets at 450 eV. rev-vdW-DF2 made the structures, from the proposals of the learned potential PET-MAD. RPBE, BEEF-vdW and r²SCAN+rVV10 are single points on those, with all lengths scaled to each one's own lattice. The face is an ideal one, in a small cell with no other defect, and energies are electronic unless they say otherwise. The outer site is that element's outermost, and the inner one the deepest that was calculated on the same sublattice, each with its depth under the face's outermost atoms. B, C, N, O, P, S, the halogens, Ga, As, In and Sb are counted from their hydrides less H2, H from H2, Mn from its free atom, and the rest from their solids. Our check against measurements, mostly quoted ones, had only lone atoms in pure metals, with no halogen and only two on a lattice site. It added the interstitials' zero-point energies. For the deepest H's energy against the enthalpy of solution in the bulk, in 14 cases (H), rev-vdW-DF2 was off by a mean 0.11 eV (24% of their mean size), and by 21% in the changes between them, which met our mark. The first figure is 42% in RPBE, 52% in BEEF-vdW and 23% in r²SCAN+rVV10. For the face's state against the deepest, beside the enthalpy of segregation, in 15 cases (C, S, Si and H), rev-vdW-DF2 was off by a mean 0.29 eV (23% of their mean size), and by 56% in the changes between them, which missed our mark. The first figure is 25% in RPBE, 25% in BEEF-vdW and 30% in r²SCAN+rVV10. Those on a lattice site were off by 0.70 eV (50%) and 0.75 eV (79%), against measurements that we had marked beforehand as weak."], "members": [{"member": "H", "note": "At 1.2 Å the guest lies 1.8 Å off the site, at the side of the vacancy, whose own cost these energies include. At 5.1 Å the guest lies 1.2 Å off the site, at the side of the vacancy, whose own cost these energies include. The state at 1.2 Å isn't the lowest that was found. A structure with the guest over 2.4 Å from the site lies 0.44 eV lower, in rev-vdW-DF2 on the structures' mesh, and such structures weren't sought for themselves.", "rev-vdW-DF2": -0.71, "RPBE": -0.61, "BEEF-vdW": -0.82, "r²SCAN+rVV10": -0.71}, {"member": "B", "note": "At 1.2 Å the guest lies 1.2 Å off the site, beside or over the vacancy, rather than in it. At 5.1 Å the guest lies 1.3 Å off the site, beside or over the vacancy, rather than in it. The state at 1.2 Å isn't the lowest that was found. A structure with one of the film's atoms moved by over 1.5 Å lies 0.57 eV lower, in rev-vdW-DF2 on the structures' mesh, and such structures weren't sought for themselves. The state at 3.1 Å has one of the film's atoms 1.4 Å off its site, so its energy includes that rearrangement. The state at 3.1 Å isn't the lowest that was found. A structure with the guest over 2.4 Å from the site lies 0.05 eV lower, in rev-vdW-DF2 on the structures' mesh, and such structures weren't sought for themselves.", "rev-vdW-DF2": -0.9, "RPBE": -0.8, "BEEF-vdW": -1.0, "r²SCAN+rVV10": -0.95}, {"member": "C", "note": "At 1.2 Å the guest lies 1.3 Å off the site, beside or over the vacancy, rather than in it. At 5.1 Å the guest lies 1.2 Å off the site, beside or over the vacancy, rather than in it. The state at 1.2 Å has one of the film's atoms 1.5 Å off its site, so its energy includes that rearrangement. The state at 1.2 Å isn't the lowest that was found. A structure with one of the film's atoms moved by over 1.5 Å lies 0.58 eV lower, in rev-vdW-DF2 on the structures' mesh, and such structures weren't sought for themselves. The state at 3.1 Å has one of the film's atoms 1.2 Å off its site, so its energy includes that rearrangement. The state at 3.1 Å isn't the lowest that was found. A structure with one of the film's atoms moved by over 1.5 Å lies 0.55 eV lower, in rev-vdW-DF2 on the structures' mesh, and such structures weren't sought for themselves. The state at 5.1 Å isn't the lowest that was found. A structure with one of the film's atoms moved by over 1.5 Å lies 0.53 eV lower, in rev-vdW-DF2 on the structures' mesh, and such structures weren't sought for themselves.", "rev-vdW-DF2": -1.67, "RPBE": -1.63, "BEEF-vdW": -1.83, "r²SCAN+rVV10": -1.79}, {"member": "N", "note": "At 1.2 Å the guest lies 1.6 Å off the site, beside or over the vacancy, rather than in it. At 5.1 Å the guest lies 1.2 Å off the site, beside or over the vacancy, rather than in it. The state at 3.1 Å isn't the lowest that was found. A structure with one of the film's atoms moved by over 1.5 Å lies 0.05 eV lower, in rev-vdW-DF2 on the structures' mesh, and such structures weren't sought for themselves.", "rev-vdW-DF2": -2.05, "RPBE": -2.06, "BEEF-vdW": -2.25, "r²SCAN+rVV10": -2.17}, {"member": "O", "note": "At 1.2 Å the guest lies 1.7 Å off the site, beside or over the vacancy, rather than in it. At 5.1 Å the guest lies 1.2 Å off the site, beside or over the vacancy, rather than in it. The state at 1.2 Å isn't the lowest that was found. A structure with the guest over 2.4 Å from the site lies 0.57 eV lower, in rev-vdW-DF2 on the structures' mesh, and such structures weren't sought for themselves.", "rev-vdW-DF2": -1.56, "RPBE": -1.53, "BEEF-vdW": -1.69, "r²SCAN+rVV10": -1.59}, {"member": "Mg", "note": "At 1.2 Å the guest lies 1.1 Å off the site, beside or over the vacancy, rather than in it.", "rev-vdW-DF2": -0.57}, {"member": "Al", "rev-vdW-DF2": -0.21, "RPBE": -0.1, "BEEF-vdW": -0.16, "r²SCAN+rVV10": -0.15}, {"member": "Si", "note": "At 1.2 Å the guest lies 1.3 Å off the site, beside or over the vacancy, rather than in it. The state at 3.1 Å has one of the film's atoms 1.4 Å off its site, so its energy includes that rearrangement.", "rev-vdW-DF2": -0.84, "RPBE": -0.76, "BEEF-vdW": -0.82, "r²SCAN+rVV10": -0.93}, {"member": "P", "note": "At 1.2 Å the guest lies 2.3 Å off the site, beside or over the vacancy, rather than in it. The state at 3.1 Å isn't the lowest that was found. A structure with one of the film's atoms moved by over 1.5 Å lies 0.76 eV lower, in rev-vdW-DF2 on the structures' mesh, and such structures weren't sought for themselves.", "rev-vdW-DF2": -2.09, "RPBE": -2.15, "BEEF-vdW": -2.21, "r²SCAN+rVV10": -2.6}, {"member": "S", "note": "At 1.2 Å the guest lies 1.2 Å off the site, beside or over the vacancy, rather than in it. At 5.1 Å the guest lies 0.9 Å off the site, beside or over the vacancy, rather than in it. The state at 1.2 Å isn't the lowest that was found. A structure with the guest over 2.4 Å from the site lies 1.02 eV lower, in rev-vdW-DF2 on the structures' mesh, and such structures weren't sought for themselves.", "rev-vdW-DF2": -1.93, "RPBE": -1.92, "BEEF-vdW": -2.03, "r²SCAN+rVV10": -2.14}, {"member": "Ti", "rev-vdW-DF2": -0.29, "BEEF-vdW": -0.3}, {"member": "Ni", "rev-vdW-DF2": -0.69, "RPBE": -0.6, "BEEF-vdW": -0.69, "r²SCAN+rVV10": -0.67}, {"member": "Cu", "r²SCAN+rVV10": -0.44}, {"member": "Ga", "note": "At 1.2 Å the guest lies 2.0 Å off the site, beside or over the vacancy, rather than in it.", "rev-vdW-DF2": -1.06, "r²SCAN+rVV10": -1.06}, {"member": "Ge", "note": "At 1.2 Å the guest lies 1.4 Å off the site, beside or over the vacancy, rather than in it. The state at 1.2 Å has one of the film's atoms 1.4 Å off its site, so its energy includes that rearrangement. The state at 1.2 Å isn't the lowest that was found. A structure with the guest over 2.4 Å from the site lies 0.73 eV lower, in rev-vdW-DF2 on the structures' mesh, and such structures weren't sought for themselves. The state at 3.1 Å isn't the lowest that was found. A structure with one of the film's atoms moved by over 1.5 Å lies 0.13 eV lower, in rev-vdW-DF2 on the structures' mesh, and such structures weren't sought for themselves.", "rev-vdW-DF2": -1.45, "RPBE": -1.36, "BEEF-vdW": -1.45, "r²SCAN+rVV10": -1.53}, {"member": "Zr", "rev-vdW-DF2": -0.74, "RPBE": -0.75, "BEEF-vdW": -0.76, "r²SCAN+rVV10": -0.92}, {"member": "Nb", "rev-vdW-DF2": -0.21, "RPBE": -0.22, "BEEF-vdW": -0.22}, {"member": "Mo", "rev-vdW-DF2": -0.02, "RPBE": -0.02, "BEEF-vdW": -0.03, "r²SCAN+rVV10": -0.01}, {"member": "Ru", "BEEF-vdW": -0.4}, {"member": "Rh", "rev-vdW-DF2": -0.75, "RPBE": -0.7, "BEEF-vdW": -0.75, "r²SCAN+rVV10": -0.76}, {"member": "Pd", "rev-vdW-DF2": -0.89, "RPBE": -0.82, "BEEF-vdW": -0.89, "r²SCAN+rVV10": -0.9}, {"member": "Ag", "note": "At 1.2 Å the guest lies 1.7 Å off the site, beside or over the vacancy, rather than in it.", "rev-vdW-DF2": -0.9, "RPBE": -1.02, "BEEF-vdW": -1.05, "r²SCAN+rVV10": -1.02}, {"member": "Hf", "rev-vdW-DF2": -0.54, "RPBE": -0.56, "BEEF-vdW": -0.55, "r²SCAN+rVV10": -0.68}, {"member": "Ta", "rev-vdW-DF2": -0.18, "RPBE": -0.19, "BEEF-vdW": -0.18, "r²SCAN+rVV10": -0.25}, {"member": "Ir", "rev-vdW-DF2": -0.7, "RPBE": -0.68, "BEEF-vdW": -0.7, "r²SCAN+rVV10": -0.7}, {"member": "Pt", "rev-vdW-DF2": -1.05, "RPBE": -1.0, "BEEF-vdW": -1.05}]}]}